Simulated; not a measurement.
{"formula": "LiCm2RuO6", "space_group": "P2_1/c", "property": "band gap", "method": {"name": "HSE06, without phonons or spin–orbit coupling", "program": "dft", "known_error": "We have no test on such magnets, and in our tests on four magnetic dioxides of actinides HSE06 missed the measured gap by 0.3 eV on average."}, "notes": ["The least direct gap is taken within one spin.", "HSE06's band edges were sought on its k-mesh, at points where the ground state's bands lie at or near their edges, and where its own levels pointed to a narrower gap. So a place that symmetry doesn't fix is usually taken from those bands, and is only rough.", "Coordinates of k are in the reciprocal axes of the conventional cell.", "The remaining notes are on the crystal's structure and ground state.", "Nearly all the compounds of Cm from which the hull is built are copies of like elements' compounds, so a missing competing phase is likelier than usual.", "The magnetic orders were compared without spin–orbit coupling, which is strong on Ru, and can change which is lowest.", "r²SCAN can choose the wrong magnetic order, or give one to a crystal that really has none."], "values": {"band_gap_eV": 2.31, "gap_type": "indirect", "valence_top_at": "near k = (0.5, 0, −0.17)", "conduction_bottom_at": "zone-boundary point k = (0.5, 0.5, −0.5)", "least_direct_gap_eV": 2.36, "least_direct_gap_at": "zone-boundary point k = (0.5, 0.5, −0.5)", "band_gap_with_spin_orbit_eV": null}, "structure": {"cell": {"a": 5.362, "b": 5.766, "c": 9.281, "beta": 124.59}, "sites": [["Li", "2a", 0, 0, 0], ["Cm", "4e", 0.2306, 0.0748, 0.7485], ["Ru", "2d", 0.5, 0, 0.5], ["O", "4e", 0.1519, 0.1827, 0.4514], ["O", "4e", 0.2678, 0.7105, 0.4446], ["O", "4e", 0.3574, 0.0324, 0.2549]], "relaxed_in": "r²SCAN", "starting_structure": "a guess, made by putting other elements into another crystal's structure, with its cell estimated from like compounds, by learned potentials and a fit to DFT's volumes"}, "ground_state": {"method": "r²SCAN", "program": "dft", "energy_above_hull_meV_per_atom": 0, "band_gap_eV": 1.06, "band_gap_with_spin_orbit_eV": 0.71, "magnetic_order": "ferrimagnetic"}, "notes_on_the_results": {"notes": ["Both edges belong to the majority spin.", "HSE06 with spin–orbit coupling isn't set up here for magnets. The change that the coupling makes in r²SCAN would leave a gap of 1.96 eV, but what it does to this partly filled shell there needn't hold in HSE06."]}, "run_times": {"this_property": ["HSE06 single point with band energies (20 atoms, 36 k-points, bands at 8 k-points, spin-polarised): 6.2 min on 16 vCPUs (Intel Xeon)."]}}